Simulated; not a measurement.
{"formula": "Ba2MnPuS5", "space_group": "Cmc2_1", "property": "orbital make-up of the electronic states", "method": {"name": "r²SCAN+rVV10, with Löwdin's projections of the states", "program": "our DFT code", "known_error": "In our tests on 61 crystals, our DFT code and VASP agreed within 0.05 eV on a centre and 1 point on a share nine times in ten, but another choice of orbitals often changes a share by 10 to 60% of itself, and typically moves a centre by 0.1 eV, or by 0.3 for an early metal's d and 0.7 for a metal's p."}, "notes": ["Our DFT code projects the states on free atoms' orbitals, made orthogonal by Löwdin's method, and our own script averages over energy, so counts and shares are approximate.", "A shell's centre is the mean energy of the middle 80% of its filled states, over all its element's atoms, and its marks are the means around their 10% and 90% points. Its count includes its share of the bonds, so a formally empty shell has one too.", "Energies are from the valence-band top, and states are counted down to −12 eV, or −17 for Ba 5p, Pu 6d and S 3p. A shell may have gaps between its marks, so its centre is a mean and needn't be a level. Weight in a distant band can pull a mark far out, and the centre too.", "In reality the 5f states of Pu are much changed by spin–orbit coupling and by correlation, which are left out, so their figures are only a rough guide.", "The shares of the highest filled and the lowest empty state are means over any states that are degenerate with them. Those within 0.3 eV can differ, since a flatter band nearby can outweigh that state.", "The rest of the states lies in shells that aren't named, such as most elements' outer s, or in no orbital, as between the atoms. Most metals' empty p shells aren't projected on, so their neighbours' counts and shares take in part of that weight.", "The empty d shell of Ba is projected on for the shares, and not for the counts.", "The d shells of Ba and Pu are wide enough to take in part of the neighbours' states, so their weight in the filled states can be too high.", "These states are calculated without spin–orbit coupling, which would split Ba 5p.", "The remaining notes are on the crystal's structure and ground state.", "A partly filled 5f shell has several states in r²SCAN, and a calculation can end in one that is up to 0.1 eV per atom above the lowest, with another gap and another ranking of the magnetic orders.", "r²SCAN puts the filled 5f levels of plutonium too high and the empty ones too low, so the real gap may be much wider than r²SCAN's.", "r²SCAN+rVV10 can choose the wrong magnetic order, or give one to a crystal that really has none."], "caution": "The crystal's structure or ground state is in some doubt; see the notes after the results.", "values": {"filled_shells": {"Ba 5p": {"electrons_per_atom": 6.0, "centre_eV": -12.18, "lower_mark_eV": -13.0, "upper_mark_eV": -11.0}, "Mn 3d": {"electrons_per_atom": 5.3, "centre_eV": -2.41, "lower_mark_eV": -3.7, "upper_mark_eV": -0.5}, "Pu 6d": {"electrons_per_atom": 2.4, "centre_eV": null, "lower_mark_eV": null, "upper_mark_eV": -1.7}, "Pu 5f": {"electrons_per_atom": 5.1, "centre_eV": -1.49, "lower_mark_eV": -2.5, "upper_mark_eV": -0.6}, "S 3p": {"electrons_per_atom": 4.9, "centre_eV": -2.15, "lower_mark_eV": -3.7, "upper_mark_eV": -0.8}}, "shares_within_0.3_eV_of_the_valence_band_top_percent": {"S 3p": 52, "Mn 3d": 24, "Pu 5f": 15, "Ba 5d": 2, "Pu 6d": 2, "the rest": 4}, "shares_within_0.3_eV_of_the_conduction_band_bottom_percent": {"Pu 5f": 81, "S 3p": 13, "Mn 3d": 3, "Ba 5d": 1, "Pu 6d": 1, "the rest": 2}, "shares_of_the_highest_filled_state_percent": {"S 3p": 54, "Mn 3d": 25, "Pu 5f": 14, "Ba 5d": 2, "Pu 6d": 2, "the rest": 3}, "shares_of_the_lowest_empty_state_percent": {"Pu 5f": 87, "S 3p": 7, "Mn 3d": 2, "Pu 6d": 1, "Ba 5d": 1, "the rest": 2}}, "structure": {"cell": {"a": 4.17, "b": 17.677, "c": 12.716}, "sites": [["Ba", "4a", 0, 0.1102, 0], ["Ba", "4a", 0, 0.1258, 0.3674], ["Mn", "4a", 0, 0.4456, 0.2468], ["Pu", "4a", 0, 0.2034, 0.6673], ["S", "4a", 0, 0.0503, 0.6534], ["S", "4a", 0, 0.291, 0.0292], ["S", "4a", 0, 0.3121, 0.3082], ["S", "4a", 0, 0.3509, 0.6811], ["S", "4a", 0, 0.4975, 0.9107]], "relaxed_in": "r²SCAN+rVV10", "starting_structure": "a calculated one from the Alexandria database"}, "ground_state": {"method": "r²SCAN+rVV10", "program": "our DFT code", "energy_above_hull_meV_per_atom": 12, "magnetic_order": "antiferromagnetic"}, "notes_on_the_results": {"notes": ["Part of Pu 6d lies far down, among the s bands, which pull its lower mark down to −12.5 eV, and can pull its centre too, which comes out at −4.83 eV, so neither is given as a value.", "The highest energy at which Ba 5p holds most of the states is −11.75 eV, and the next band begins 0.10 eV above that.", "The remaining notes are on the crystal's structure and ground state.", "The ground state's moments on plutonium are the spins alone, without the orbital moments that spin–orbit coupling brings. The real moments on plutonium, and their order, may be quite different, or they may vanish.", "In its magnetic order, a distortion strains the crystal by up to 0.4% and shifts atoms by up to 0.03 Å, which is averaged out in the structure that is given.", "The ground state's band edges weren't searched for again with spin–orbit coupling, so its gap with that may be too wide."]}, "run_times": {"this_property": ["Our DFT code, r²SCAN+rVV10 single point with density of states, 2 runs (36 atoms, 48 k-points, 245-point k-mesh for the density of states, spin-polarised): 18 to 20 min each on 16 vCPUs (AMD EPYC).", "Of these, the runs added for the analysis of the shells (methods run: r²SCAN+rVV10) used 4.9 vCPU-hours.", "Of these, the runs added for the analysis of the band edges (methods run: r²SCAN+rVV10) used 5.2 vCPU-hours.", "A calculation may also rest on runs that weren't added for it."]}}